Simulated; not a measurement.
{"formula": "NdScO3", "space_group": "Pnma", "property": "band gap", "method": {"name": "HSE06, without phonons or spin–orbit coupling", "program": "our DFT code"}, "notes": ["Real 4f levels can lie within the gap, and absorb light below it.", "The remaining notes are on the crystal's structure and ground state.", "Nd is calculated as trivalent, with its 4f electrons held in the core, so their moment and levels are left out. Its PAW file is pslibrary's, regenerated with an added f projector that was set by agreement with VASP."], "values": {"band_gap_eV": 6.15, "gap_type": "direct", "valence_top_at": "Γ", "conduction_bottom_at": "Γ", "least_direct_gap_eV": 6.15}, "structure": {"cell": {"a": 5.8, "b": 8.019, "c": 5.578}, "sites": [["Nd", "4c", 0.0565, 0.25, 0.4844], ["Sc", "4a", 0, 0, 0], ["O", "4c", 0.4603, 0.25, 0.6081], ["O", "8d", 0.2001, 0.5571, 0.699]], "relaxed_in": "r²SCAN", "starting_structure": "a measured one from the Crystallography Open Database"}, "measured": ["The measured optical gap is 5.52 eV, extrapolated as a direct edge, at an unstated temperature, by spectroscopic ellipsometry, on a film, taken here to be of the form with space group Pnma (Christen et al., Applied Physics Letters, 2006). The calculation holds the 4f electrons of Nd in the core, and so leaves out their levels, which may set a measured gap.", "A measured optical gap includes the effect of vibrations, which usually narrow it, by as much as 1 eV in the widest gaps. The exciton's binding lowers it too, and only some calculations include that. It can lie above a calculated one where the gap is indirect or forbidden, or where it is read from a Tauc plot, which depends on the kind of transition that is assumed."], "ground_state": {"method": "r²SCAN", "program": "our DFT code", "energy_above_hull_meV_per_atom": 0, "band_gap_eV": 4.92, "magnetic_order_without_4f_moments": "none"}, "notes_on_the_results": {"on_the_method": {"known_error": "In our tests on 19 crystals other than halides to which it gave over 6 eV, HSE06 missed the measured gap, mostly an edge of absorption, by 0.65 eV on average, and was usually too narrow."}}, "run_times": {"this_property": ["Our DFT code, HSE06 single point with band energies (20 atoms, 24 k-points, bands at 6 k-points): 1.7 min on 16 vCPUs (AMD EPYC)."]}}